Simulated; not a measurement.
{"formula": "Ni4B3", "space_group": "Pnma", "property": "relaxed structure and ground state", "method": {"name": "r²SCANh", "program": "dft", "in_general": "The crystal is relaxed with density functional theory in a plane-wave PAW code, using r²SCANh, a hybrid of r²SCAN with a tenth of exact exchange, with spin. DFT starts from a learned potential's guess (PET-MAD or PET-OMat) where that lies near the starting structure, and from the starting structure too where the guess goes far. A few collinear magnetic orders are tried wherever a moment survives, and the relaxation keeps the starting symmetry unless such an order lowers it. All this is at 0 K, for perfectly ordered crystals, without zero-point energy, spin–orbit coupling, a Hubbard U or long-range dispersion forces. Here r²SCAN relaxes each crystal first and searches its magnetic orders. r²SCANh then relaxes it again on a coarser k-mesh, and its energy is corrected to the usual mesh by the change that r²SCAN shows between the two. That leaves an error of about 2 meV per atom in an insulator, and up to 20 in a metal. Where both functionals give a crystal no moments and a gap of over 0.15 eV, and r²SCAN shows that the coarser mesh displaces its structure, that is corrected in the same way.", "caveats": ["Elemental Ni's magnetic order and energy are in doubt, since its d orbitals have several states. In our tests in HSE06, a ferromagnet of lower symmetry lay 0.05 eV per atom below the cubic one that was compared."]}, "notes": ["r²SCANh began from r²SCAN's result, and ran on a coarser k-mesh. Its energy is corrected to the usual mesh by the change that r²SCAN shows between the two, which in a metal leaves it uncertain by 5 to 20 meV per atom.", "Elemental Ni's magnetic order and energy are in doubt, since its d orbitals have several states. In our tests in HSE06, a ferromagnet of lower symmetry lay 0.05 eV per atom below the cubic one that was compared."], "structure": {"cell": {"a": 11.809, "b": 2.966, "c": 6.49}, "sites": [["Ni", "4c", 0.0499, 0.25, 0.2511], ["Ni", "4c", 0.1229, 0.25, 0.6693], ["Ni", "4c", 0.2995, 0.25, 0.8818], ["Ni", "4c", 0.3522, 0.25, 0.4921], ["B", "4c", 0.0259, 0.25, 0.9363], ["B", "4c", 0.2426, 0.25, 0.1853], ["B", "4c", 0.4598, 0.25, 0.9779]], "relaxed_in": "r²SCANh", "starting_structure": "a measured one from the Crystallography Open Database", "before_relaxation": {"space_group": "Pnma", "cell": {"a": 11.954, "b": 2.982, "c": 6.568}, "sites": [["Ni", "4c", 0.0503, 0.25, 0.249], ["Ni", "4c", 0.1244, 0.25, 0.6675], ["Ni", "4c", 0.2998, 0.25, 0.8788], ["Ni", "4c", 0.3516, 0.25, 0.4912], ["B", "4c", 0.0315, 0.25, 0.9328], ["B", "4c", 0.2435, 0.25, 0.1792], ["B", "4c", 0.4644, 0.25, 0.9815]]}}, "values": {"volume_Å3_per_atom": 8.12, "density_g_per_cm3": 7.81, "formation_energy_eV_per_atom": -0.278, "band_gap_eV": 0.0, "magnetic_order": "none"}, "measured": ["Measured at an unlisted temperature: a = 11.954 Å, b = 2.982 Å and c = 6.568 Å (Acta Chemica Scandinavica, 1967; COD 1510943). The relaxed volume is 2.9% smaller. In the measured cell, the relaxed fractional coordinates put every atom within 0.08 Å of its measured place. One B atom's 2 nearest B in the measured crystal lie at a mean of 1.89 Å, and in the relaxed one the same atoms lie at a mean of 1.80 Å. Either the calculation or the measurement may be at fault, since published coordinates are often much less sure than the cell."], "notes_on_the_results": {"notes": ["Relaxed Ni₄B₃: space group Pnma, 28 atoms in the primitive cell, 8.12 Å³ per atom, 7.81 g/cm³", "Neighbours: Ni1 has 7 B at 2.06 to 2.32 Å and 6 Ni (2 at 2.47, 2 at 2.52 and 2 at 2.57 Å). Ni2 has 6 B at 2.08 to 2.18 Å and 7 Ni at 2.50 to 2.58 Å. Ni3 has 4 B (1 at 1.99, 2 at 2.02 and 1 at 2.08 Å) and 8 Ni at 2.43 to 2.60 Å. Ni4 has 6 B (3 at 2.10, 2 at 2.24 and 1 at 2.37 Å) and 7 Ni at 2.43 to 2.60 Å. B1 and B3 have 2 B at 1.78 to 1.80 Å (110 to 112° apart) and 7 Ni at 1.99 to 2.17 Å. B2 has 9 Ni at 2.02 to 2.37 Å.", "Formation energy: −0.278 eV per atom, from ferromagnetic fcc Ni (space group Fm-3m) and α-rhombohedral B (space group R-3m).", "Magnetism: no moments. No lower state with moments came from a search in r²SCAN, or from a start with high spins in r²SCANh.", "r²SCAN had relaxed the crystal to 8.21 Å³ per atom.", "Band gap (r²SCANh): none, so it is a metal."]}, "run_times": {"this_calculation": ["The learned potential PET-OMat, first guess at the structure, which DFT may not use (28 atoms): 8 s on 4 vCPUs (Intel Xeon).", "r²SCAN single point, 14 runs: from 17 s (28 atoms, 72 k-points) to 2.1 min (56 atoms, 80 k-points, spin-polarised, light settings) on 4 vCPUs, summing to 12 min.", "r²SCAN single point (28 atoms, 360 k-points): 32 s on 16 vCPUs (AMD EPYC).", "r²SCAN relaxation (28 atoms, 168 k-points, 6 steps): 75 s on 4 vCPUs (Intel Xeon 6975P-C).", "r²SCANh single point, 3 runs (28 atoms, 72 k-points): from 1.8 min to 5.3 min (spin-polarised) on 32 vCPUs (AMD EPYC), summing to 11 min.", "r²SCANh relaxation (28 atoms, 72 k-points, 5 steps): 11 min on 32 vCPUs (AMD EPYC).", "Together these used 13 vCPU-hours."]}}